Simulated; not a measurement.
{"material": "amorphous Si₆₀Al₂₇B₁₃ oxide", "nominal_atomic_percent": {"Al": 9.64, "B": 4.64, "O": 64.29, "Si": 21.43}, "how_its_cells_were_made": "The learned potential PET-MAD-S 1.6 cooled 6 melts of about 98 atoms (starting temperature 4000 to 4500 K) at 110 to 120 K/ps, with its pressure corrected to DFT's, to 45% of their starting temperature, and then to 300 K in a few ps. VASP, in r²SCAN+rVV10 without spin, then relaxed each glass's atoms and volume at 0 K. Springs kept the hot anions from pairing. So fast a quench leaves more disorder than a real glass has, and the composition may really crystallise or unmix.", "cell": "Number 3 of 5. One cell's values scatter about the glass's.", "atoms_in_the_cell": {"Al": 10, "B": 4, "O": 63, "Si": 21}, "structure": {"method": "A learned potential's quench, last relaxed in r²SCAN+rVV10 by our DFT code.", "cubic_cell_side_angstrom": 11.007, "positions_angstrom": {"Al": [[3.68, 8.26, 6.73], [6.06, 9.49, 10.31], [10.33, 1.44, 3.96], [5.47, 4.04, 8.72], [2.5, 5.33, 7.97], [10.23, 7.89, 0.53], [1.54, 8.93, 8.84], [2.52, 0.24, 8.28], [0.91, 10.83, 0.1], [1.12, 2.83, 7.5]], "B": [[7.91, 6.82, 1.28], [3.58, 4.56, 10.34], [6.65, 8.04, 7.02], [7.42, 5.23, 10.42]], "O": [[5.38, 8.42, 6.81], [8.2, 4.24, 6.68], [8.85, 7.73, 1.51], [4.17, 4.31, 4.88], [0.37, 7.93, 8.17], [10.3, 6.77, 10.25], [7.16, 5.07, 9.02], [6.28, 10.71, 8.87], [7.62, 8.99, 7.33], [5.98, 2.39, 8.92], [3.37, 5.97, 10.58], [4.95, 0.97, 6.99], [7.77, 9.25, 10.48], [7.52, 0.64, 6.75], [8.99, 10.73, 8.76], [1.14, 1.47, 0.49], [2.72, 3.7, 0.06], [3.19, 7.73, 5.12], [8.94, 2.78, 1.67], [4.89, 6.56, 3.44], [2.43, 8.25, 10.36], [5.51, 2.12, 0.72], [1.67, 4.88, 4.08], [7.35, 4.09, 0.17], [0.58, 0.57, 4.77], [5.04, 4.35, 10.56], [0.91, 5.41, 8.57], [3.63, 4.33, 8.85], [4.53, 0.68, 2.69], [7.07, 6.73, 6.96], [1.38, 2.53, 9.14], [2.4, 2.43, 4.67], [7.23, 6.29, 2.32], [5.53, 4.5, 7.04], [10.25, 4.69, 5.07], [5.46, 10.48, 0.55], [10.38, 5.08, 2.4], [10.52, 2.98, 7.03], [7.13, 0.83, 2.2], [5.55, 4.3, 2.19], [5.9, 0.01, 4.8], [2.16, 4.14, 6.62], [3.29, 6.99, 8.12], [10.37, 9.69, 10.93], [6.6, 4.97, 4.52], [1.93, 9.98, 1.18], [4.71, 9.18, 3.57], [9.16, 2.31, 4.92], [2.76, 9.52, 7.64], [0.09, 2.95, 3.08], [9.44, 6.1, 7.93], [6.18, 2.56, 5.33], [9.71, 0.51, 2.65], [3.21, 10.94, 4.88], [1.95, 1.25, 6.91], [3.06, 7.79, 2.24], [0.68, 7.65, 1.38], [1.28, 10.59, 9.37], [3.84, 0.7, 9.27], [7.6, 6.44, 10.95], [0.07, 3.71, 0.26], [5.05, 8.12, 9.88], [8.76, 0.69, 0.15]], "Si": [[8.95, 10.31, 10.34], [2.03, 0.97, 5.25], [10.32, 3.6, 1.66], [5.65, 0.72, 1.52], [5.89, 3.66, 0.76], [9.48, 3.51, 5.95], [2.64, 3.97, 5.03], [8.62, 1.16, 1.69], [4.55, 10.71, 3.97], [3.89, 7.79, 3.65], [10.76, 6.54, 8.76], [5.67, 4.09, 5.51], [3.69, 7.31, 9.78], [7.67, 10.5, 7.86], [1.38, 2.85, 10.72], [5.24, 1.03, 8.6], [2.03, 8.41, 1.18], [0.12, 4.54, 3.75], [6.06, 5.55, 3.11], [6.18, 1.09, 5.93], [7.98, 5.57, 7.6]]}}, "density": {"method": "The volume that VASP's r²SCAN+rVV10 gave after the learned potential's quench.", "known_error": "It was 4% from the measured density (root mean square) in 45 oxide glasses and dense films.", "g_per_cm3": 2.38}, "thermal_conductivity": {"method": "Calculated by the harmonic theory of Allen and Feldman, in r²SCAN+rVV10 without spin, by our plane-wave PAW DFT code. That relaxed the cell's atoms again at its volume, to 0.003 eV/Å, and found its force constants by perturbation theory, at 500 eV and Γ. They were interpolated to 4×4×4 wavevectors, with the long-ranged forces of the Born charges. A mode's diffusivity sums its couplings to the others by the heat flux, and we gave that sum's delta function a Gaussian's standard deviation of 1.6 meV, which is four spacings of the lower half of the modes. The modes have Bose–Einstein statistics, and the structure is frozen at every temperature. Anharmonicity, the long free paths of sound waves, any electrons' heat and a film's interfaces are left out.", "known_error": "It usually reads low, and it failed its check on films. For about 55 bulk oxide glasses at room temperature, it gave a median 0.8 of the measured value, and 0.65 to 1.1 for eight in ten. About a quarter of those were measured as diffusivities, which we multiplied by our own heat capacities. For 19 oxide and nitride films the median was 0.8 too, but that range was 0.5 to 1.6, and it predicted the changes between one laboratory's films no better than assuming none. In–Zn and In–Ga–Zn oxides read 0.45 to 0.75, and no oxide of Hf or Zr could be checked. Other temperatures are nearly unchecked, and the cold values can be much lower still, as Si₃N₄'s was at 100 K.", "at_300_k_w_per_m_k": 0.866, "along_x_y_and_z_at_300_k_w_per_m_k": [0.835, 0.884, 0.879], "by_temperature_w_per_m_k": {"100 K": 0.41, "150 K": 0.583, "200 K": 0.707, "250 K": 0.797, "300 K": 0.866, "400 K": 0.96, "500 K": 1.02, "600 K": 1.06}}, "dielectric_response": {"method": "Perturbation theory in r²SCAN+rVV10 by our DFT code, on a shifted 2×2×2 mesh, with the ions' part from the harmonic modes at Γ. One soft mode can dominate that part in a cell.", "known_error": "These weren't themselves checked against measurements. In 356 oxide cells both constants were a median 2% above those of a method in VASP, whose static constant erred by about 25% against measured oxides. That one was 1.6 to 1.8 times too high for five of nine films with much La or Zr, and only 0.4 to 0.6 of the four highest measured constants, those of Nb₂O₅, SrTa₂O₆, LaLuO₃ and a bismuth borate.", "electronic_dielectric_constant": 2.28, "static_dielectric_constant": 4.83, "mean_born_charges_e": {"Al": 2.67, "B": 2.29, "O": -1.62, "Si": 3.16}}, "notes_on_the_results": {"remarks": ["One melt gave no relaxation. The relaxation stalled."]}, "run_times": ["r²SCAN+rVV10 relaxation, perturbation theory with a field and Allen–Feldman sums in our DFT code (98 atoms): 410 s on 16 vCPUs (AMD EPYC)."]}